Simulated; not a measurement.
{"formula": "Ca2MnCrO6", "space_group": "P-1", "property": "vacancy", "of": {"defect": "Mn vacancy", "charge": 0}, "method": {"name": "r²SCAN+U (U = 1.7 eV on Mn and 1 eV on Cr) supercell, relaxed in a fixed cell", "program": "dft", "known_error": ""}, "notes": ["Only the neutral defect was calculated, though in a crystal with a gap a charged one may cost less.", "An element's sites are numbered in the order in which the structure lists them.", "The remaining notes are on the crystal's structure and ground state.", "In our tests on oxides, the gap in r²SCAN with a U missed measured ones by 0.5 eV on average, and was about as often too wide as too narrow.", "r²SCAN+U can choose the wrong magnetic order, or give one to a crystal that really has none.", "With a U, an order of the d orbitals can distort a crystal far more than it really does."], "caution": "The crystal's structure or ground state is in some doubt; see the notes after the results.", "values": {"formation_energy_with_its_atom_put_in_its_element_eV": null, "element_as": null, "change_of_net_moment_muB": null}, "structure": {"cell": {"a": 5.269, "b": 5.326, "c": 7.411, "alpha": 90.12, "beta": 90.13, "gamma": 90.14}, "sites": [["Ca", "2i", 0.0062, 0.5397, 0.2511], ["Ca", "2i", 0.4907, 0.0389, 0.2518], ["Mn", "1a", 0, 0, 0], ["Mn", "1b", 0, 0, 0.5], ["Cr", "1e", 0.5, 0.5, 0], ["Cr", "1h", 0.5, 0.5, 0.5], ["O", "2i", 0.0734, 0.0167, 0.7504], ["O", "2i", 0.2074, 0.2866, 0.0406], ["O", "2i", 0.2115, 0.2887, 0.4654], ["O", "2i", 0.284, 0.7916, 0.464], ["O", "2i", 0.2921, 0.7889, 0.034], ["O", "2i", 0.4362, 0.5109, 0.7495]], "relaxed_in": "r²SCAN+U (U = 1.7 eV on Mn and 1 eV on Cr)", "starting_structure": "a calculated one from the Open Quantum Materials Database"}, "ground_state": {"method": "r²SCAN+U", "program": "dft", "energy_above_hull_meV_per_atom": 35, "magnetic_order": "ferrimagnetic"}, "notes_on_the_results": {"notes": ["Its energy isn't settled. It changes how the orbitals are filled over 5.2 Å away, so the supercell has left the crystal's state. In a supercell of 80 atoms that repeats every 10.5 Å, the calculation gave 7.14 eV for the vacancy on Mn1, against Mn's fitted energy. The cell's net moment changed by −7.00 μB. A lone vacancy's energy in this crystal may be very different, so nothing here counts as a value. A learned potential (PET-OMat) gave DFT its first guess. Four further starting structures for DFT, on one of the sites, had a new bond between two of the vacancy's anions, or one anion moved into the empty site. Those gave no clearly lower form.", "The remaining notes are on the crystal's structure and ground state.", "The crystal's structure is within 0.1 Å of space group P2_1/m.", "The crystal's relaxation began in space group P2_1/m with 20 atoms in the primitive cell, and didn't keep that symmetry.", "In rougher runs, whose k-points may differ, another magnetic order lies only 0.8 meV per Mn or Cr atom above the one that is given, and has a gap in r²SCAN+U that is about 0.4 eV wider."]}, "run_times": {"this_property": ["The learned potential PET-OMat, relaxations of a supercell with a vacancy (79 atoms, 2 defect positions): 77 s on 16 vCPUs (Intel Xeon).", "r²SCAN+U single point, 11 runs (spin-polarised): from 21 s (20 atoms, 192 k-points) to 4.7 min (79 atoms, 3×3×3 k-mesh) on 16 vCPUs, summing to 26 min.", "r²SCAN+U relaxation in a fixed cell, 21 runs (3×3×3 k-mesh, spin-polarised): from 2.3 min (80 atoms, 6 steps) to 31 min (79 atoms, 16 steps) on 16 vCPUs, summing to 4.3 h.", "Together these used 77 vCPU-hours.", "Its runs, timed or not, include those on the perfect crystal, but not any shared ones behind its element's energy."]}}